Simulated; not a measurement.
{"formula": "BaCa(CO3)2", "space_group": "P321", "property": "point defect", "of": {"defect": "interstitial O"}, "method": {"name": "r²SCAN supercell at one k-point, searched from several starting structures in PBEsol, corrected for its size, and set against HSE06's band edges", "program": "VASP 6.6.1, with our DFT code for the band edges and the permittivity, and pydefect 0.10.1 for the correction"}, "notes": ["Charges from +2 to −2 were calculated, in a supercell of 90 atoms whose images lie 10.6 Å apart. There, at one mean-value k-point, away from Γ, VASP relaxed 17 defect structures with PBEsol, and then, with r²SCAN, the best at each charge that the defect held. A relaxation stops, often at its first step in the second functional, once it is predicted to gain under 4 meV more in the first or 8 meV in the second, and that gain is counted. One that runs out of steps may have up to 50 meV left. The size correction (after Kumagai and Oba) uses a static permittivity of 7.0 to 7.9 by axis.", "The remaining notes are on the crystal's structure and ground state.", "The gap in r²SCAN is typically 20 to 30% too narrow, by our tests."], "caution": "Some of these results are doubtful; see the notes after them.", "structure": {"cell": {"a": 8.69, "c": 6.125}, "sites": [["Ba", "3e", 0.3122, 0, 0], ["Ca", "3f", 0.6387, 0, 0.5], ["C", "2c", 0, 0, 0.2656], ["C", "2d", "1/3", "2/3", 0.1833], ["C", "2d", "1/3", "2/3", 0.6439], ["O", "6g", 0.0051, 0.8547, 0.2593], ["O", "6g", 0.1791, 0.6539, 0.1807], ["O", "6g", 0.1902, 0.5139, 0.6401]], "relaxed_in": "r²SCAN", "starting_structure": "a measured one from the Crystallography Open Database"}, "values": {"host_band_gap_eV": 6.1, "stable_charges": [1, 0, -1, -2], "transition_levels": [{"charges": "+1/0", "above_valence_band_eV": 0.53, "below_conduction_band_eV": 5.57}, {"charges": "0/-1", "above_valence_band_eV": 2.4, "below_conduction_band_eV": 3.7}, {"charges": "-1/-2", "above_valence_band_eV": 3.39, "below_conduction_band_eV": 2.71}], "formation_energy_with_fermi_level_at_valence_band_top_eV": {"+1": 2.24, "0": 2.77, "-1": 5.17, "-2": 8.56}, "formation_energy_with_fermi_level_in_mid_gap_eV": 2.12, "growth_for_these_energies": {"favours_the_defect": "most", "chemical_potentials_from_elements_at_0_K_eV": {"O": -1.1}, "in_equilibrium_with": ["O₂ gas at 1000 K and 1 bar"]}, "opposite_growth": {"chemical_potentials_from_elements_at_0_K_eV": {"O": -2.87}, "in_equilibrium_with": ["elemental C", "solid CaCO₃ from the Materials Project", "solid CaO from the Materials Project"], "adds_to_formation_energy_eV": 1.76}, "unpaired_electrons": {"+1": 1, "0": 0, "-1": 1, "-2": 0}}, "ground_state": {"method": "r²SCAN", "program": "our DFT code", "energy_above_hull_meV_per_atom": 0, "magnetic_order": "none"}, "notes_on_the_results": {"notes": ["Aligned by the mean electrostatic potential, HSE06's valence-band top lies 0.88 eV below r²SCAN's, and its conduction-band bottom 0.47 eV above r²SCAN's, whose gap is 4.75 eV with the supercell's settings. Unless it is said below, a deep level stays put while those edges move, so its depth changes by that edge's shift.", "At a charge of −2, it has 3 Ca at 2.23 to 2.32 Å, 2 O at 2.61 to 2.64 Å and 1 Ba at 2.91 Å, and 2 O atoms have moved 0.9 Å away from it. At a charge of −1, with one unpaired electron and 85% of the atoms' spin on one O, it has 1 C at 1.28 Å, and one O atom has moved 1.0 Å away from it. At a charge of 0, it has 1 O at 1.45 Å. At a charge of +1, with one unpaired electron and 74% of the atoms' spin on two O, it has 1 O at 1.39 Å.", "From its element at 0 K, whatever else that would form, it costs 1.10 eV less.", "At a charge of −2 the defect can capture a hole from the valence-band top, which frees 3.39 eV. Its luminescence isn't settled, since the run at a charge of −1 with the atoms held didn't finish.", "O₂ is taken as no richer than at 1000 K and 1 bar, and all else is at 0 K. With the Fermi level less than 1.82 eV below the conduction-band bottom its energy is below zero, so it would form until it had pushed the Fermi level back.", "The level (+1/0) lies inside r²SCAN's own valence band, and would leave the gap if it moved with that edge to HSE06's. By this method, the last hole at a charge of +1 is bound hardly more deeply, if at all, than one that traps itself in the perfect crystal, which gains 0.83 eV with its self-interaction avoided. So it may belong or pass to the host, and that charge may not be stable. Each charge's spin was chosen at a k-point that splits degenerate levels, and in PBEsol unless another came close there, so a higher one may be the true one. Only its likeliest places were calculated, so a lower one may have been missed. Only the nearest neighbours are listed, so longer bonds may be left out. HSE06 often makes so wide a gap too narrow, by a few tenths of an eV or, in the widest, by over 2 eV, so levels may lie further from one edge or both than is given, and one just inside the true gap may be missed. The edges' error also passes into the formation energies of charged states, and of those with a shallow or localised carrier.", "Another form of this crystal is 3 meV per atom lower, so this one may be unstable to a distortion that this supercell can't hold."], "on_the_method": {"known_error": "This sort of defect wasn't checked systematically, but donors' levels deeper than 0.1 eV were 0.4 eV from measured ones on average, and anion vacancies' 0.6 eV; formation energies were 0.5 eV off for Schottky and Frenkel pairs, nearly all in halides, and a like calculation of neutral oxygen vacancies was 0.8 eV off."}}, "run_times": {"this_property": ["Our DFT code, r²SCAN single point (30 atoms, 36 k-points): 22 s on 4 vCPUs (AMD EPYC).", "Our DFT code, HSE06 single point (30 atoms, 18 k-points): 71 s on 16 vCPUs (AMD EPYC).", "Our DFT code, r²SCAN single point with band energies (30 atoms, 60 k-points, bands at 4 k-points): 23 s on 4 vCPUs (AMD EPYC).", "Our DFT code, r²SCAN DFPT Γ-point phonons, permittivity and Born charges with their ground state (30 atoms, 36 k-points, further k-points of its own for the field's response): 93 s on 16 vCPUs (AMD EPYC).", "pydefect, finite-size charge corrections, 16 runs: 2 to 3 s each on 4 vCPUs (Intel Xeon), summing to 34 s.", "Its runs, timed or not, include those on the perfect crystal, and any on an element, but not those behind its hull of competing phases."]}}